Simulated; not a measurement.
{"defect": "V in place of Si", "place": "1.3 Å into the 4H-SiC from interface 2, the C face, (000-1), of 4H-SiC under SiO₂", "stack": "SiO₂ on the polar faces of 4H-SiC", "series": ["an impurity on one Si site of 4H-SiC (at atom Si28) in a stack of SiO₂ on the polar faces of 4H-SiC, by its element"], "model": "The clean cell has 282 atoms and is 11.1 × 11.1 Å in the plane. It repeats 15 Å of 4H-SiC and 11 Å of amorphous SiO₂, with no vacuum. In the plane the 4H-SiC has r²SCAN's lattice constant (a = 3.078 Å). The film is one small, fully bonded network of about 2.2 g/cm³, which stands in for the glass. Interface 1 has 11 Si–O bonds to the film, with one C adatom on three Si. Interface 2 has eight C–Si and three C–O bonds to the film. The cell is one of 48 networks that were annealed by switching bonds under a model of springs, with eight H atoms on chosen sorts of site. The learned potential PET-MAD relaxed the lowest, and r²SCAN chose among eight for a low energy, a clean gap, a small field in the channel and a usual density. The cell was aged until 47 anneals and pushes with PET-MAD proposed nothing that r²SCAN put 0.01 eV lower. r²SCAN then relaxed its atoms and its period. A real interface has many local structures, and this is only one.", "method": "Plane-wave PAW DFT in our DFT code, with waves that fade out about a cutoff of 510 eV and end at 561, the one k-point (¼, ¼, ¼) and 0.01 eV of Gaussian smearing. The meta-GGA r²SCAN and the screened hybrid HSE06 each relaxed all the atoms, at a fixed lattice. The learned potential PET-MAD, which knows no charge, relaxed 54 starts near this site and proposed 12 forms. Rough neutral single points, and then the relaxed states' orbitals, suggested which charges could be stable with the Fermi level between about -1.6 and 4.7 eV on HSE06's scale below. No charge past ±4 was tried, nor past ±2 in a cell that differs from the clean one only by an O atom or an added H. r²SCAN relaxed the likeliest forms, and some that were built by rule, with the charge +3, +2, +1, 0, −1, −2, −3 or −4. In each charge that it held, it also relaxed any new form among the lowest two that another learned potential found from those forms and 32 or more distortions. That search had two rounds, whose starts and forms are counted together, repeats included. The second had more and other distortions, and handed up to twice as many forms to r²SCAN. HSE06 relaxed the lowest of them and further starts, with the charge +1, 0, −1, −2, −3 or −4. Each charge's lowest state was then solved again, in every functional, with a free spin and a search for lower electronic states. A charge counts only if it stays at the defect. Its periodic images are removed by this study's own solution of Komsa and Pasquarello's model, with a Gaussian charge and a fitted dipole between layers of calculated permittivity, lined up at the far atoms. As a check, HSE06 relaxed each state again in a cell of twice the area, without that search. A layer's band edges are calculated apart, in the same functional on a k-mesh, and lined up by the potential at its inner atoms. They are the bulk material's, and lack a thin layer's confinement, though a monolayer's are those of the lone sheet. A crystal's have r²SCAN's shift from spin–orbit coupling, which nothing else has, and a glass's lie in the tails of its bands. No energy has vibrations or temperature.", "known_errors": "Against 10 measured levels of dangling bonds at Si and SiC under SiO₂, HSE06 was 0.58 eV off on average (28% of the gap). That failed our check, as it did no better between like cases than predicting no change. On Si its +1/0 levels were on average 0.31 eV too low (28%), and its 0/−1 levels 0.13 eV too high (12%). On SiC those of a C adatom over a second-layer C, which may not be the measured centre, were 2.01 eV too high (62%). On the hollow site, which was tried afterwards, its +1/0 level was 0.43 eV too low (13%), and its 0/−1 level 0.92 eV too high (28%). Against 46 measured levels of main-group defects in bulk crystals, placed in the middle of such stacks' channels, HSE06 gave a value for 43, and was 0.13 eV off on average (7% of the gap). That missed our marks, but beat predicting no change between like cases. Against 24 measured levels of transition metals placed likewise, HSE06 was 0.18 eV off on average (13% of the gap). That passed our check. Against 9 measured levels in insulators, which are less surely assigned, HSE06 gave a value for 7, and was 0.54 eV off on average (8% of the insulator's calculated gap), mostly too low. That missed our marks, but beat predicting no change between like cases. Against 36 measured valence offsets at insulators, HSE06 was 0.73 eV off on average (36% of their size), mostly too low. That missed our marks, but beat predicting no change between like cases. HSE06's isotropic hyperfine couplings were a median of 22% from 9 measured ones. That missed our marks, but beat predicting no change between like cases. This stack's HSE06 barrier for holes from 4H-SiC into amorphous SiO₂, at its (0001) face, is 0.64 eV (23%) under the median of 4 laboratories' measurements, which span 1.1 eV. This stack's HSE06 barrier for electrons from the valence edge of 4H-SiC into amorphous SiO₂, at its (0001) face, is 0.72 eV (12%) under one laboratory's measurement. A 4×4 k-mesh moved r²SCAN's formation energies of seven defects by up to 0.03 eV (about 1%) in a stack on Si that is 12 Å wide, and a Si vacancy's by 0.18 eV (about 5%) in one of 11 Å. The search for forms had one round unless the method says two, and it can miss a lower one, above all in a glass. After one round, a harder search put some charge over 0.1 eV lower in r²SCAN in 18 of 70 random defects, by 0.55 eV on average (19% of those formation energies) and up to 1.3. After two, a third round did so in 8 of 50 others, by 0.47 eV on average (23% of those formation energies) and up to 1.0. A state with fewer than two unpaired electrons had our DFT code's light search for lower electronic states, and its standard one lowered none of 180 such states. In 139 defects, VASP's r²SCAN levels on the same structures differed by 0.02 eV on average (0.8% of the first layer's HSE06 gap).", "notes": ["In HSE06 these atoms have left their sites in the clean stack, by up to 1.7 Å: in charge −2 and −3, O271. The energies and levels of such a charge include that rearrangement.", "A cell of twice the area moves HSE06's energy of charge −2 by +0.23 eV and −3 by +0.20 eV, so the values aren't converged to better than that.", "At a level outside the gap of 4H-SiC, one of the two charges would in time give its carrier to those bands. It stays at the defect here, since this thin cell's gap is wider or its own atoms hold it."], "conventions": "Edges, levels and orbitals count from each functional's own valence edge of 4H-SiC, where that layer comes nearest to the defect. A formation energy has the Fermi level there, and exchanges atoms with bcc V and Si. A solid element has its r²SCAN structure, a dense k-mesh, and no spin unless it's Cr, Mn, Fe, Co or Ni. A hybrid's energy for a metal is a doubtful zero, as the program often warned there of an unstable state, and its search lowered Co and Ni by 0.1 to 0.3 eV an atom. Atoms keep their numbers in the clean stack. The near atoms' places count from the defect's centre, with z across the layers. Each is at its periodic image nearest that, so a bond may cross the cell's edge. An IAO charge is an atom's charge in our DFT code's intrinsic atomic orbitals. A distortion includes any shift of whole layers against each other, which so small a cell can exaggerate.", "the_site_in_the_clean_stack_in_HSE06": {"atoms": [{"atom": "Si28", "bonds_angstrom": ["C 1.874", "C 1.875", "C 1.882", "C 1.907"], "bond_angles_degrees": [106.0, 107.9, 110.0, 110.2, 110.8, 112.0], "iao_charge": 1.06}]}, "band_edges_eV": {"HSE06": {"4H-SiC": {"valence": 0.0, "conduction": 3.13}, "amorphous SiO₂": {"valence": -2.37, "conduction": 5.11}}, "HISS": {"4H-SiC": {"valence": 0.0, "conduction": 3.67}, "amorphous SiO₂": {"valence": -2.68, "conduction": 5.86}}, "TASK": {"4H-SiC": {"valence": 0.0, "conduction": 2.96}, "amorphous SiO₂": {"valence": -2.12, "conduction": 6.37}}, "r²SCAN": {"4H-SiC": {"valence": 0.0, "conduction": 2.6}, "amorphous SiO₂": {"valence": -1.93, "conduction": 4.43}}, "G₀W₀ from HSE06, in the bulk crystal, on HSE06's scale, with no like correction to the defect's levels": {"known_error": "G₀W₀'s edges aren't shown to be better than the hybrids'. It has no vertex terms or vibrations, its gap of Si is 1.41 eV, or 26% over the 1.12 measured at room temperature, and a start from r²SCAN made seven crystals' gaps 6 to 15% narrower.", "4H-SiC": {"valence": -0.68, "conduction": 3.01}}}, "lowest held charges as the Fermi level rises through the gap of 4H-SiC": {"HSE06": ["+1", "0", "−1"], "HISS": ["+1", "0", "−1"], "TASK": ["+1", "0", "−1", "−2"], "r²SCAN": ["+1", "0", "−1"]}, "charge_transition_levels": [{"charges": "+1/0", "eV": {"HSE06": 0.93, "HISS": 0.88, "TASK": 0.99, "r²SCAN": 0.86}, "against 4H-SiC": {"in the gap": ["HSE06", "HISS", "TASK", "r²SCAN"]}, "in_HSE06": {"both_charges_can_be_the_lowest": true, "mass_weighted_distortion_angstrom_root_u": 0.9, "from the edges of 4H-SiC, eV": {"over_valence": 0.93, "under_conduction": 2.2}, "from the edges of amorphous SiO₂, eV": {"over_valence": 3.3, "under_conduction": 4.17}, "at the fixed atoms of charge +1": {"vertical_level_eV": 1.35, "relaxation_energy_eV": 0.42}, "at the fixed atoms of charge 0": {"vertical_level_eV": 0.52, "relaxation_energy_eV": 0.42}, "eV in a cell of twice the area": 0.93}}, {"charges": "0/−1", "eV": {"HSE06": 2.17, "HISS": 2.22, "TASK": 2.08, "r²SCAN": 1.97}, "against 4H-SiC": {"in the gap": ["HSE06", "HISS", "TASK", "r²SCAN"]}, "in_HSE06": {"both_charges_can_be_the_lowest": true, "mass_weighted_distortion_angstrom_root_u": 0.9, "from the edges of 4H-SiC, eV": {"over_valence": 2.17, "under_conduction": 0.96}, "from the edges of amorphous SiO₂, eV": {"over_valence": 4.54, "under_conduction": 2.93}, "at the fixed atoms of charge 0": {"vertical_level_eV": 2.62, "relaxation_energy_eV": 0.45}, "at the fixed atoms of charge −1": {"vertical_level_eV": 1.72, "relaxation_energy_eV": 0.45}, "eV in a cell of twice the area": 2.17}}, {"charges": "−1/−2", "eV": {"HSE06": 3.46, "HISS": 4.23, "TASK": 2.85, "r²SCAN": 2.63}, "against 4H-SiC": {"over the conduction edge": ["HSE06", "HISS", "r²SCAN"], "in the gap": ["TASK"]}, "in_HSE06": {"both_charges_can_be_the_lowest": false, "mass_weighted_distortion_angstrom_root_u": 12.2, "note": "The two charges differ in their bonds, so the distortion and any relaxation energy include that rebonding, which may have a barrier.", "from the edges of 4H-SiC, eV": {"over_valence": 3.46, "under_conduction": -0.32}, "from the edges of amorphous SiO₂, eV": {"over_valence": 5.82, "under_conduction": 1.65}, "at the fixed atoms of charge −2": {"vertical_level_eV": 1.57, "relaxation_energy_eV": 1.89}, "eV in a cell of twice the area": 3.73}}, {"charges": "−1/−3", "eV": {"HSE06": 3.41, "HISS": 3.87, "TASK": 3.05, "r²SCAN": 2.87}, "against 4H-SiC": {"over the conduction edge": ["HSE06", "HISS", "TASK", "r²SCAN"]}, "in_HSE06": {"both_charges_can_be_the_lowest": true, "mass_weighted_distortion_angstrom_root_u": 11.9, "note": "The two charges differ in their bonds, so the distortion and any relaxation energy include that rebonding, which may have a barrier.", "from the edges of 4H-SiC, eV": {"over_valence": 3.41, "under_conduction": -0.27}, "from the edges of amorphous SiO₂, eV": {"over_valence": 5.77, "under_conduction": 1.7}, "eV in a cell of twice the area": 3.53}}, {"charges": "−2/−3", "eV": {"HSE06": 3.36, "HISS": 3.5, "TASK": 3.26, "r²SCAN": 3.11}, "against 4H-SiC": {"over the conduction edge": ["HSE06", "TASK", "r²SCAN"], "in the gap": ["HISS"]}, "in_HSE06": {"both_charges_can_be_the_lowest": false, "mass_weighted_distortion_angstrom_root_u": 1.3, "from the edges of 4H-SiC, eV": {"over_valence": 3.36, "under_conduction": -0.22}, "from the edges of amorphous SiO₂, eV": {"over_valence": 5.72, "under_conduction": 1.75}, "at the fixed atoms of charge −3": {"vertical_level_eV": 2.85, "relaxation_energy_eV": 0.51}, "eV in a cell of twice the area": 3.33}}], "U = E(q+1) + E(q−1) − 2E(q), in eV, by q": {"0": {"HSE06": 1.24, "HISS": 1.34, "TASK": 1.1, "r²SCAN": 1.12}, "−1": {"HSE06": 1.28, "HISS": 2.01, "TASK": 0.77, "r²SCAN": 0.66}, "−2": {"HSE06": -0.1, "HISS": -0.73, "TASK": 0.4, "r²SCAN": 0.48}}, "charge_states": [{"charge": "+1", "formation_energy_eV": {"HSE06": 0.84, "HISS": 0.58, "r²SCAN": 1.22}, "in_HSE06": {"net_spin_moment_mu_B": 0, "atoms": [{"atom": "V283", "bonds_angstrom": {"C43": 1.903, "C15": 1.908, "C10": 1.909, "C14": 1.965}, "bond_angles_degrees": [107.4, 107.5, 108.8, 109.5, 111.6, 112.1], "iao_charge": 1.22}], "new_bonds_angstrom": {"C10–V283": 1.91, "C14–V283": 1.96, "C15–V283": 1.91, "C43–V283": 1.9}, "largest_move_of_a_host_atom_angstrom": {"within 5 Å": 0.09, "beyond": 0.03}, "localised_orbitals": [{"eV": 1.83, "spin": "both", "filling": 0.0, "share_on_the_near_atoms": 0.91, "largest_shares": {"V283": 0.66}}, {"eV": 2.03, "spin": "both", "filling": 0.0, "share_on_the_near_atoms": 0.91, "largest_shares": {"V283": 0.67}}, {"eV": 2.55, "spin": "both", "filling": 0.0, "share_on_the_near_atoms": 0.76, "largest_shares": {"V283": 0.36, "C15": 0.07, "C10": 0.06}}], "included_correction_for_periodic_images_eV": 0.12, "near_atoms_angstrom": {"V283": [0.01, 0.0, 0.05], "C10": [-1.73, -0.45, -0.58], "C15": [0.41, 1.76, -0.58], "C43": [0.02, 0.01, 1.95], "C14": [1.37, -1.3, -0.53], "O271": [1.56, -1.2, -1.92], "O262": [-0.34, 0.28, -2.93], "Si204": [0.26, 1.75, -2.45], "Si196": [-1.74, -0.42, -2.46], "Si23": [-2.13, -2.21, 0.03], "Si30": [2.15, 2.19, 0.12], "Si26": [-3.0, 0.79, 0.07], "Si18": [3.04, -0.72, 0.16], "Si57": [-1.29, 1.28, 2.56], "Si56": [-0.43, -1.74, 2.57], "Si29": [-0.84, 3.04, 0.01], "Si25": [0.88, -3.03, 0.12]}}, "change of HSE06's formation energy in a cell of twice the area, eV": -0.03, "higher_forms_without_the_electronic_search": {"r²SCAN": [{"eV_higher": 1.34, "net_spin_moment_mu_B": 0, "new_bonds_angstrom": {"C10–V283": 1.89, "C14–Si214": 1.91, "C15–V283": 1.9, "C43–V283": 1.96, "O271–V283": 1.7}, "broken_bonds_angstrom": {"Si214–O271": 2.68}}, {"eV_higher": 1.5, "net_spin_moment_mu_B": 0, "new_bonds_angstrom": {"C10–V283": 1.93, "C14–Si214": 1.92, "C15–V283": 1.95, "Si25–O271": 1.68, "C43–V283": 1.98, "O271–V283": 1.88}, "broken_bonds_angstrom": {"C14–Si25": 2.82, "Si214–O271": 2.7}}]}}, {"charge": "0", "formation_energy_eV": {"HSE06": 1.78, "HISS": 1.46, "r²SCAN": 2.07}, "in_HSE06": {"net_spin_moment_mu_B": 1, "atoms": [{"atom": "V283", "bonds_angstrom": {"C10": 1.951, "C15": 1.953, "C14": 1.972, "C43": 1.99}, "bond_angles_degrees": [106.0, 106.2, 108.0, 110.7, 112.3, 113.1], "iao_charge": 1.16}], "new_bonds_angstrom": {"C10–V283": 1.95, "C14–V283": 1.97, "C15–V283": 1.95, "C43–V283": 1.99}, "largest_move_of_a_host_atom_angstrom": {"within 5 Å": 0.11, "beyond": 0.07}, "hirshfeld_spins": {"V283": 0.96}, "hyperfine_couplings_MHz": [{"atom": "V283", "isotope": "V-51", "isotropic": -112.2, "principal_values": [-260.1, -116.2, 39.5]}, {"atom": "Si57", "isotope": "Si-29", "isotropic": -34.2, "principal_values": [-38.8, -32.0, -31.8]}, {"atom": "Si30", "isotope": "Si-29", "isotropic": -24.2, "principal_values": [-27.8, -22.5, -22.2]}, {"atom": "Si23", "isotope": "Si-29", "isotropic": -22.0, "principal_values": [-25.6, -20.4, -20.1]}], "localised_orbitals": [{"eV": 0.2, "spin": "up", "filling": 1.0, "share_on_the_near_atoms": 0.83, "largest_shares": {"V283": 0.56}}, {"eV": 2.94, "spin": "up", "filling": 0.0, "share_on_the_near_atoms": 0.9, "largest_shares": {"V283": 0.68}}, {"eV": 3.27, "spin": "up", "filling": 0.0, "share_on_the_near_atoms": 0.72, "largest_shares": {"V283": 0.34}}, {"eV": 3.48, "spin": "down", "filling": 0.0, "share_on_the_near_atoms": 0.77, "largest_shares": {"V283": 0.51}}], "included_correction_for_periodic_images_eV": 0.0, "near_atoms_angstrom": {"V283": [0.0, 0.0, 0.0], "C10": [-1.8, -0.49, -0.58], "C15": [0.44, 1.81, -0.57], "C14": [1.37, -1.31, -0.54], "C43": [0.01, 0.03, 1.99], "O271": [1.57, -1.21, -1.94], "O262": [-0.36, 0.29, -2.87], "Si204": [0.27, 1.76, -2.41], "Si196": [-1.76, -0.42, -2.43], "Si30": [2.14, 2.2, 0.12], "Si23": [-2.14, -2.21, 0.03], "Si26": [-3.0, 0.78, 0.06], "Si18": [3.02, -0.73, 0.15], "Si56": [-0.42, -1.71, 2.56], "Si57": [-1.27, 1.27, 2.56], "Si25": [0.88, -3.01, 0.1], "Si29": [-0.83, 3.04, 0.01]}}, "change of HSE06's formation energy in a cell of twice the area, eV": -0.04, "higher_forms_without_the_electronic_search": {"r²SCAN": [{"eV_higher": 1.26, "net_spin_moment_mu_B": 1, "new_bonds_angstrom": {"C10–V283": 1.95, "C14–Si214": 1.9, "C15–V283": 1.95, "C43–V283": 2.01, "O271–V283": 1.75}, "broken_bonds_angstrom": {"Si214–O271": 2.62}}]}}, {"charge": "−1", "formation_energy_eV": {"HSE06": 3.95, "HISS": 3.68, "r²SCAN": 4.04}, "in_HSE06": {"net_spin_moment_mu_B": 2, "atoms": [{"atom": "V283", "bonds_angstrom": {"C14": 2.001, "C10": 2.013, "C15": 2.02, "C43": 2.073}, "bond_angles_degrees": [104.4, 106.0, 107.1, 108.8, 114.0, 115.8], "iao_charge": 1.06}], "new_bonds_angstrom": {"C10–V283": 2.01, "C14–V283": 2.0, "C15–V283": 2.02, "C43–V283": 2.07}, "largest_move_of_a_host_atom_angstrom": {"within 5 Å": 0.16, "beyond": 0.07}, "hirshfeld_spins": {"V283": 1.78}, "hyperfine_couplings_MHz": [{"atom": "V283", "isotope": "V-51", "isotropic": -122.0, "principal_values": [-141.2, -138.0, -86.8]}, {"atom": "Si57", "isotope": "Si-29", "isotropic": -16.4, "principal_values": [-18.1, -15.6, -15.5]}, {"atom": "Si56", "isotope": "Si-29", "isotropic": -16.3, "principal_values": [-18.0, -15.5, -15.4]}, {"atom": "Si59", "isotope": "Si-29", "isotropic": -16.1, "principal_values": [-17.9, -15.2, -15.1]}], "localised_orbitals": [{"eV": 1.37, "spin": "up", "filling": 1.0, "share_on_the_near_atoms": 0.91, "largest_shares": {"V283": 0.7}}, {"eV": 1.48, "spin": "up", "filling": 1.0, "share_on_the_near_atoms": 0.91, "largest_shares": {"V283": 0.69}}], "included_correction_for_periodic_images_eV": 0.09, "near_atoms_angstrom": {"V283": [0.02, -0.02, -0.02], "C10": [-1.85, -0.47, -0.6], "C15": [0.44, 1.87, -0.6], "C14": [1.43, -1.35, -0.5], "C43": [0.02, 0.01, 2.05], "O271": [1.56, -1.21, -1.94], "O262": [-0.38, 0.32, -2.88], "Si204": [0.27, 1.78, -2.41], "Si196": [-1.78, -0.41, -2.42], "Si23": [-2.14, -2.17, 0.02], "Si30": [2.11, 2.2, 0.11], "Si26": [-3.0, 0.78, 0.06], "Si57": [-1.26, 1.25, 2.56], "Si56": [-0.41, -1.7, 2.58], "Si18": [3.03, -0.74, 0.16], "Si25": [0.9, -3.01, 0.11], "Si29": [-0.82, 3.04, 0.01]}}, "change of HSE06's formation energy in a cell of twice the area, eV": -0.04, "higher_forms_without_the_electronic_search": {"r²SCAN": [{"eV_higher": 0.46, "net_spin_moment_mu_B": 0, "new_bonds_angstrom": {"C10–V283": 1.94, "C14–V283": 1.74, "C15–V283": 1.97, "Si18–O271": 1.78, "C43–V283": 1.99}, "broken_bonds_angstrom": {"C14–O271": 2.35}}, {"eV_higher": 0.59, "net_spin_moment_mu_B": 0, "new_bonds_angstrom": {"C10–V283": 1.98, "C14–V283": 1.81, "C15–V283": 1.93, "C43–V283": 2.09, "Si204–O271": 1.74, "O262–V283": 2.35}, "broken_bonds_angstrom": {"C14–O271": 2.84}}, {"eV_higher": 1.15, "net_spin_moment_mu_B": 0, "new_bonds_angstrom": {"C10–V283": 1.94, "C14–V283": 1.96, "C15–V283": 1.95, "C43–V283": 2.08}}, {"eV_higher": 1.75, "net_spin_moment_mu_B": 2, "new_bonds_angstrom": {"C10–V283": 2.0, "C14–V283": 1.9, "C15–V283": 1.98, "C43–V283": 2.14, "Si204–O271": 1.8, "O262–V283": 2.23}, "broken_bonds_angstrom": {"C14–O271": 2.82}}]}}, {"charge": "−2", "formation_energy_eV": {"HSE06": 7.41, "HISS": 7.91, "r²SCAN": 6.67}, "in_HSE06": {"net_spin_moment_mu_B": 1, "atoms": [{"atom": "V283", "bonds_angstrom": {"C14": 1.903, "C15": 1.998, "C10": 2.028, "O262": 2.126, "C43": 2.223}, "iao_charge": 1.21}, {"atom": "C14", "bonds_angstrom": {"Si18": 1.845, "Si25": 1.847, "V283": 1.903, "Si214": 2.11}, "bond_angles_degrees": [95.6, 106.6, 109.2, 112.1, 115.0, 118.0], "iao_charge": -1.03, "iao_charge_in_the_clean_stack": -0.57}, {"atom": "O271", "bonds_angstrom": {"Si204": 1.696, "Si214": 1.757}, "bond_angles_degrees": [146.6], "iao_charge": -0.92, "iao_charge_in_the_clean_stack": -0.67}], "new_bonds_angstrom": {"C10–V283": 2.03, "C14–Si214": 2.11, "C14–V283": 1.9, "C15–V283": 2.0, "C43–V283": 2.22, "Si204–O271": 1.7, "O262–V283": 2.13}, "broken_bonds_angstrom": {"C14–O271": 2.71}, "largest_move_of_a_host_atom_angstrom": {"within 5 Å": 1.7, "beyond": 0.55}, "hirshfeld_spins": {"V283": 1.0}, "hyperfine_couplings_MHz": [{"atom": "V283", "isotope": "V-51", "isotropic": -189.0, "principal_values": [-373.6, -99.5, -93.8]}, {"atom": "Si204", "isotope": "Si-29", "isotropic": -37.4, "principal_values": [-40.0, -36.7, -35.7]}, {"atom": "Si196", "isotope": "Si-29", "isotropic": -31.6, "principal_values": [-33.9, -31.0, -30.1]}, {"atom": "C14", "isotope": "C-13", "isotropic": -25.9, "principal_values": [-28.2, -26.3, -23.2]}], "localised_orbitals": [{"eV": 1.18, "spin": "up", "filling": 1.0, "share_on_the_near_atoms": 0.86, "largest_shares": {"V283": 0.61}}, {"eV": 4.17, "spin": "up", "filling": 0.0, "share_on_the_near_atoms": 0.5, "largest_shares": {"V283": 0.37}}, {"eV": 4.61, "spin": "up", "filling": 0.0, "share_on_the_near_atoms": 0.57, "largest_shares": {"V283": 0.29, "C14": 0.05}}], "included_correction_for_periodic_images_eV": 0.4, "near_atoms_angstrom": {"V283": [0.03, -0.07, -0.32], "C43": [0.02, 0.02, 1.9], "C15": [0.5, 1.83, -0.69], "C14": [1.45, -1.31, -0.61], "C10": [-1.94, -0.52, -0.49], "O262": [-0.43, 0.05, -2.39], "Si204": [0.7, 1.47, -2.56], "Si196": [-1.93, -0.48, -2.3], "Si25": [0.9, -2.92, 0.13], "Si57": [-1.24, 1.26, 2.49], "Si18": [2.99, -0.67, 0.17], "Si56": [-0.42, -1.67, 2.55], "Si30": [2.13, 2.26, 0.08], "Si23": [-2.18, -2.21, 0.09], "Si29": [-0.77, 3.03, -0.09], "Si26": [-3.03, 0.79, 0.09], "O271": [1.85, 0.24, -2.79], "Si214": [2.25, -1.46, -2.56]}}, "change of HSE06's formation energy in a cell of twice the area, eV": 0.23, "higher_forms_without_the_electronic_search": {"r²SCAN": [{"eV_higher": 0.53, "net_spin_moment_mu_B": 1, "new_bonds_angstrom": {"C10–V283": 1.99, "C14–V283": 1.77, "C15–V283": 2.02, "Si18–O271": 1.77, "C43–V283": 2.08}, "broken_bonds_angstrom": {"C14–O271": 2.41, "Si18–C33": 2.33}}, {"eV_higher": 0.88, "net_spin_moment_mu_B": 1, "new_bonds_angstrom": {"C10–V283": 1.97, "C14–V283": 1.81, "C15–V283": 2.0, "C43–V283": 2.03, "Si195–O228": 1.76, "Si196–O271": 1.64}, "broken_bonds_angstrom": {"C14–O271": 2.53, "Si196–O228": 3.03}}]}}, {"charge": "−3", "formation_energy_eV": {"HSE06": 10.77, "HISS": 11.41, "r²SCAN": 9.78}, "in_HSE06": {"net_spin_moment_mu_B": 2, "atoms": [{"atom": "V283", "bonds_angstrom": {"C14": 2.019, "C15": 2.028, "C10": 2.042, "C43": 2.232, "O262": 2.281}, "iao_charge": 1.08}, {"atom": "C14", "bonds_angstrom": {"Si18": 1.82, "Si25": 1.824, "Si214": 1.98, "V283": 2.019}, "bond_angles_degrees": [97.7, 103.2, 106.6, 111.0, 116.9, 121.0], "iao_charge": -1.12, "iao_charge_in_the_clean_stack": -0.57}, {"atom": "O271", "bonds_angstrom": {"Si204": 1.69, "Si214": 1.783}, "bond_angles_degrees": [142.5], "iao_charge": -0.92, "iao_charge_in_the_clean_stack": -0.67}], "new_bonds_angstrom": {"C10–V283": 2.04, "C14–Si214": 1.98, "C14–V283": 2.02, "C15–V283": 2.03, "C43–V283": 2.23, "Si204–O271": 1.69, "O262–V283": 2.28}, "broken_bonds_angstrom": {"C14–O271": 2.68}, "largest_move_of_a_host_atom_angstrom": {"within 5 Å": 1.72, "beyond": 0.53}, "hirshfeld_spins": {"V283": 1.79}, "hyperfine_couplings_MHz": [{"atom": "V283", "isotope": "V-51", "isotropic": -149.1, "principal_values": [-185.4, -179.3, -82.6]}, {"atom": "Si214", "isotope": "Si-29", "isotropic": -23.7, "principal_values": [-26.4, -22.5, -22.3]}, {"atom": "Si196", "isotope": "Si-29", "isotropic": -19.7, "principal_values": [-21.1, -19.4, -18.5]}, {"atom": "Si204", "isotope": "Si-29", "isotropic": -16.5, "principal_values": [-18.1, -16.2, -15.3]}], "localised_orbitals": [{"eV": 2.51, "spin": "up", "filling": 1.0, "share_on_the_near_atoms": 0.92, "largest_shares": {"V283": 0.72}}, {"eV": 2.65, "spin": "up", "filling": 1.0, "share_on_the_near_atoms": 0.87, "largest_shares": {"V283": 0.66}}], "included_correction_for_periodic_images_eV": 0.94, "near_atoms_angstrom": {"V283": [0.0, -0.06, -0.25], "C43": [0.02, 0.02, 1.98], "C15": [0.5, 1.86, -0.7], "C10": [-1.97, -0.52, -0.52], "C14": [1.49, -1.34, -0.68], "O262": [-0.42, 0.03, -2.49], "Si204": [0.7, 1.43, -2.55], "Si25": [0.94, -2.9, 0.1], "Si196": [-1.91, -0.47, -2.32], "Si57": [-1.24, 1.26, 2.5], "Si18": [2.98, -0.7, 0.15], "Si56": [-0.41, -1.67, 2.55], "Si23": [-2.17, -2.2, 0.07], "Si30": [2.12, 2.25, 0.07], "Si29": [-0.76, 3.03, -0.1], "Si26": [-3.03, 0.78, 0.08], "O271": [1.88, 0.25, -2.79], "Si214": [2.24, -1.47, -2.5]}}, "change of HSE06's formation energy in a cell of twice the area, eV": 0.2, "higher_forms_without_the_electronic_search": {"r²SCAN": [{"eV_higher": 0.74, "net_spin_moment_mu_B": 0, "new_bonds_angstrom": {"C10–V283": 2.04, "C14–Si214": 2.07, "C14–V283": 1.91, "C15–V283": 2.02, "C43–V283": 2.23, "Si204–O271": 1.7, "O262–V283": 2.21}, "broken_bonds_angstrom": {"C14–O271": 2.7}}, {"eV_higher": 1.16, "net_spin_moment_mu_B": 0, "new_bonds_angstrom": {"C10–V283": 1.98, "C14–V283": 1.75, "C15–V283": 2.02, "Si18–O271": 1.79, "C43–V283": 2.06}, "broken_bonds_angstrom": {"C14–O271": 2.4}}]}}], "to_add_to_HSE06's_formation_energies_eV": {"with Si from 4H-SiC that is in equilibrium with the element C": -0.55}, "charges_tried_and_not_held": {"HSE06": {"−4": "an electron lay in the stack's own empty states, wholly or in part"}, "r²SCAN": {"+3": "a hole lay in the stack's own filled states, wholly or in part", "+2": "a hole lay in the stack's own filled states, wholly or in part", "−4": "the charge or a change of bonds went elsewhere in the stack"}}, "agreement_of_the_functionals": {"formation_energies_of_one_sign": "5 of 5"}, "run_times": ["r²SCAN relaxation in our DFT code (282 atoms): 48 s on 16 vCPUs (AMD EPYC).", "search of the defect's forms with the learned potential PET-MAD, 2 runs (282 atoms): 397 to 603 s each on 16 vCPUs (AMD EPYC).", "r²SCAN single point with a search for lower states in our DFT code (282 atoms): 100 s on 16 vCPUs (AMD EPYC).", "r²SCAN rough single points on the proposed forms in our DFT code, 4 runs (282 atoms): 36 to 138 s each on 16 vCPUs (AMD EPYC 9755).", "r²SCAN relaxation in our DFT code, 42 runs (282 atoms): 11 to 33 s each on one H100.", "relaxations with a learned potential, and not DFT, 10 runs (282 atoms): 6 to 18 s each on one shared H100.", "r²SCAN single point with a search for lower states in our DFT code, 5 runs (282 atoms): 16 to 18 s each on one H100.", "HSE06 relaxation in our DFT code (282 atoms): 221 s on 16 vCPUs (AMD EPYC).", "HSE06 single point with a search for lower states in our DFT code (282 atoms): 29 s on one H200.", "HSE06 relaxation in our DFT code, 11 runs (282 to 564 atoms): 17 to 108 s each on one H100.", "HSE06 single point with a search for lower states in our DFT code, 11 runs (282 atoms): 40 to 72 s each on one H100.", "HISS single point with a search for lower states in our DFT code, 5 runs (282 atoms): 54 to 133 s each on one H100.", "HISS single point with a search for lower states in our DFT code (282 atoms): 53 s on one H200.", "TASK single point with a search for lower states in our DFT code, 5 runs (282 atoms): 16 to 22 s each on one H100.", "TASK single point with a search for lower states in our DFT code (282 atoms): 84 s on 16 vCPUs (AMD EPYC).", "HSE06 relaxation in our DFT code (564 atoms): 32 s on one H200."]}